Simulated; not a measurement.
{"conductor": "Al2Sc (C15)", "space_group": "Fd-3m (227)", "shape": "a free-standing (111) film with both faces ending in Al that, as cut, lies 1.64 Å above the next layer, of Sc", "atoms_in_the_bare_cut's_repeat": "Al19Sc8", "nominal_thickness_nm_at_r²SCAN's_lattice": 1.96, "series": ["The (111) films of Al2Sc (C15) with both faces ending in Al that, as cut, lies 1.64 Å above the next layer, of Sc", "Conductors' bare films of about 1.8 nm in thickness"], "about": "The ballistic conductance counts the channels that are open along the current, with the atoms at rest. It's the most that this perfect periodic structure could pass, with ideal contacts, and isn't a resistivity: a real line conducts far less once it's longer than a mean free path, and roughness can scatter its surface's states most.", "method": "Plane-wave PAW DFT in VASP, in r²SCAN, PBEsol and RPBE, at 450 eV, with the datasets Al and Sc_sv, about 15 Å of vacuum and no dipole correction. The structure is r²SCAN's, and in PBEsol and RPBE it's scaled evenly to that method's own bulk volume, without being relaxed again. The self-consistent run, which gives the work function, has a Gaussian smearing of 0.06 eV, and k-points that span 60 Å or more. In its fixed potential we took the bands and their slopes at 253 k-points in r²SCAN, on a mesh that is 2 times as fine near the Fermi level. Our own script then continued each level linearly across its cell of that mesh, found the chemical potential at 300 K, and averaged the number of open channels over the electrons' energies. The bulk's values are calculated likewise, along the same direction. The nominal thickness is that of a layer that holds the conductor's atoms at the bulk's mean volume for an atom. The excess energy is at 0 K, over as much of the bulk crystal as its atoms make, with the rest as Al metal. That is a lower bound, as the conductor may form a richer compound before it can stand beside that element. 1 fΩ m² is 10⁻¹⁵ Ω m², and one quantum is 77.5 µS.", "structure_found_by": "It's a flat cut through the crystal. It keeps r²SCAN's bulk lattice along its plane, in the shortest repeat. PBEsol relaxed all its atoms, both as cut and from a shaken start with no symmetry. The shaken one ended no lower, to within 8 meV, so r²SCAN then relaxed the other. Longer repeats and other packings weren't searched, so it needn't be the lowest form, and a real film might reconstruct or break up. r²SCAN's relaxation has 0.1 eV of smearing, and k-points that span 40 Å or more. With those it also tried a start with parallel moments and one with mixed signs. No moment of 0.1 μB stayed that lowers the cell by 3 meV, so the final runs start with no spin.", "tests": "Our sums gave free electrons' exact conductance within 1% in one, two and three dimensions, but they can miscount at a node or a small gap, usually upwards, unless the mesh there is very fine. Several metals' bulk conductances are within about 1% of those that a second code, our DFT code, gave by another method, and CoSi's and CuAl2's within 3%. A finer mesh moved most tested bulks' by at most about 1%. In seven films, of Cu, Ru, Mo, NiAl, MoP, CoSi and NbAs, a cutoff of 600 eV, 5 Å more vacuum, denser k-points or a finer mesh for the bands moved r²SCAN's conductance by at most 1.1%, its excess energy by 0.4% and its work function by 0.03 eV (0.7%). ", "lab_check": "The conductance hasn't been checked against measurements. The work functions missed our check, on 24 clean faces of ten elements, in films of 1.5 nm or more, against Derry, Kern and Worth's recommended values (as arXiv:1902.07811 quotes them). On average r²SCAN's were 0.28 eV (5.9%) off, PBEsol's 0.20 eV (4.2%) and RPBE's 0.41 eV (8.7%), mostly too low, where our mark was 5%. Their changes between faces were 38 to 43% off, against a mark of 35%, though about 89% had the right sign.", "results": {"r²SCAN": {"ballistic_conductance_along": {"[10-1]": {"in_quanta_of_2e2_over_h_per_nm_of_width": 10.6, "per_area_of_the_cross_section_per_fOhm_m2": 0.417, "the_bulk's_per_fOhm_m2": 0.544, "over_the_bulk's": 0.767, "quanta_with_the_chemical_potential_shifted_by_eV": {"-0.2": 13.2, "-0.1": 12.2, "+0.1": 9.14, "+0.2": 9.35}, "conductivity_over_the_bulk's_if_all_states_had_one_lifetime": 0.643}, "[1-21]": {"in_quanta_of_2e2_over_h_per_nm_of_width": 10.4, "per_area_of_the_cross_section_per_fOhm_m2": 0.411, "the_bulk's_per_fOhm_m2": 0.547, "over_the_bulk's": 0.751, "quanta_with_the_chemical_potential_shifted_by_eV": {"-0.2": 13.2, "-0.1": 12.1, "+0.1": 8.97, "+0.2": 9.2}, "conductivity_over_the_bulk's_if_all_states_had_one_lifetime": 0.643}}, "density_of_states_at_the_chemical_potential_per_eV_and_atom_of_the_conductor": 0.494, "the_bulk's_density_of_states": 0.564, "work_function_eV": 4.36, "excess_energy_eV_per_atom": 0.112, "excess_energy_per_nominal_surface_J_m2": 0.98}, "PBEsol": {"lengths_scaled_by": 0.9965, "ballistic_conductance_along": {"[10-1]": {"in_quanta_of_2e2_over_h_per_nm_of_width": 10.7, "per_area_of_the_cross_section_per_fOhm_m2": 0.425, "the_bulk's_per_fOhm_m2": 0.545, "over_the_bulk's": 0.781, "quanta_with_the_chemical_potential_shifted_by_eV": {"-0.2": 13.6, "-0.1": 12.3, "+0.1": 9.26, "+0.2": 8.78}, "conductivity_over_the_bulk's_if_all_states_had_one_lifetime": 0.657}, "[1-21]": {"in_quanta_of_2e2_over_h_per_nm_of_width": 10.6, "per_area_of_the_cross_section_per_fOhm_m2": 0.418, "the_bulk's_per_fOhm_m2": 0.547, "over_the_bulk's": 0.765, "quanta_with_the_chemical_potential_shifted_by_eV": {"-0.2": 13.6, "-0.1": 12.2, "+0.1": 9.09, "+0.2": 8.66}, "conductivity_over_the_bulk's_if_all_states_had_one_lifetime": 0.657}}, "density_of_states_at_the_chemical_potential_per_eV_and_atom_of_the_conductor": 0.553, "the_bulk's_density_of_states": 0.627, "work_function_eV": 4.36, "excess_energy_eV_per_atom": 0.122, "excess_energy_per_nominal_surface_J_m2": 1.07}, "RPBE": {"lengths_scaled_by": 1.0119, "ballistic_conductance_along": {"[10-1]": {"in_quanta_of_2e2_over_h_per_nm_of_width": 10.6, "per_area_of_the_cross_section_per_fOhm_m2": 0.413, "the_bulk's_per_fOhm_m2": 0.533, "over_the_bulk's": 0.775, "quanta_with_the_chemical_potential_shifted_by_eV": {"-0.2": 13.6, "-0.1": 12.3, "+0.1": 9.23, "+0.2": 8.67}, "conductivity_over_the_bulk's_if_all_states_had_one_lifetime": 0.65}, "[1-21]": {"in_quanta_of_2e2_over_h_per_nm_of_width": 10.4, "per_area_of_the_cross_section_per_fOhm_m2": 0.406, "the_bulk's_per_fOhm_m2": 0.536, "over_the_bulk's": 0.759, "quanta_with_the_chemical_potential_shifted_by_eV": {"-0.2": 13.6, "-0.1": 12.2, "+0.1": 9.06, "+0.2": 8.55}, "conductivity_over_the_bulk's_if_all_states_had_one_lifetime": 0.65}}, "density_of_states_at_the_chemical_potential_per_eV_and_atom_of_the_conductor": 0.555, "the_bulk's_density_of_states": 0.631, "work_function_eV": 4.23, "excess_energy_eV_per_atom": 0.097, "excess_energy_per_nominal_surface_J_m2": 0.82}}, "agreement_on_the_conductance_per_area": {"[10-1]": {"range_across_methods_as_percent_of_their_mean": 3, "it_is": "below the bulk's in every method"}, "[1-21]": {"range_across_methods_as_percent_of_their_mean": 3, "it_is": "below the bulk's in every method"}}, "inside_the_film": {"about": "In r²SCAN. The shares of the conductance along [10-1] weigh each state by its projections on the atoms' spheres, which favour d orbitals.", "layers": 17, "spacings_of_the_top_layers_in_the_bulk_and_here_A": [[1.636, 1.46], [0.545, 0.681], [0.545, 0.608]], "percent_of_the_conductance_by_layer_from_the_top": [["Al3", 3.7], ["Sc", 10.4], ["Al", 0.7], ["Sc", 11.1], ["Al3", 2.5], ["Sc", 9.4], ["Al", 0.8], ["Sc", 10.0], ["Al3", 2.5], ["Sc", 10.0], ["Al", 0.8], ["Sc", 9.5], ["Al3", 2.5], ["Sc", 11.1], ["Al", 0.7], ["Sc", 10.4], ["Al3", 3.7]]}, "structure_in_r²SCAN": {"repeat_A": [[5.3436, 0.0, 0.0], [2.6718, 4.6277, 0.0]], "currents'_directions": {"[10-1]": [1.0, 0.0, 0.0], "[1-21]": [0.0, -1.0, 0.0]}, "atoms_A": [["Al", 4.024, 2.324, 7.545], ["Al", 5.344, 4.608, 7.545], ["Al", 1.319, 2.324, 7.545], ["Sc", 2.672, 4.628, 9.005], ["Al", 2.672, 1.543, 9.686], ["Sc", 0.0, 3.085, 10.295], ["Al", 1.339, 0.773, 11.883], ["Al", 2.672, 3.081, 11.883], ["Al", -1.339, 0.773, 11.883], ["Sc", 0.0, 3.085, 13.513], ["Al", 2.672, 4.628, 14.067], ["Sc", 2.672, 1.543, 14.621], ["Al", 1.336, 3.856, 16.25], ["Al", 0.0, 1.543, 16.25], ["Al", 4.008, 3.856, 16.25], ["Sc", 2.672, 1.543, 17.879], ["Al", 0.0, 3.085, 18.433], ["Sc", 2.672, 4.628, 18.987], ["Al", 4.005, 2.312, 20.617], ["Al", 5.344, 4.631, 20.617], ["Al", 1.339, 2.312, 20.617], ["Sc", 2.672, 4.628, 22.205], ["Al", 2.672, 1.543, 22.814], ["Sc", 0.0, 3.085, 23.495], ["Al", 1.319, 0.762, 24.955], ["Al", 2.672, 3.104, 24.955], ["Al", -1.319, 0.762, 24.955]]}, "run_times": ["r²SCAN relaxation of a bulk crystal, in VASP, 4 runs (1 to 6 atoms): 12 to 64 s each on 16 vCPUs (AMD EPYC, Intel Xeon).", "r²SCAN bands of a bulk crystal, in VASP (6 atoms): 195 s on 32 vCPUs (AMD EPYC).", "PBEsol relaxation of a bulk crystal, in VASP, 4 runs (1 to 6 atoms): 6 to 39 s each on 16 vCPUs (AMD EPYC, Intel Xeon).", "PBEsol bands of a bulk crystal, in VASP (6 atoms): 81 s on 32 vCPUs (AMD EPYC).", "RPBE relaxation of a bulk crystal, in VASP, 4 runs (1 to 6 atoms): 6 to 61 s each on 16 vCPUs (AMD EPYC, Intel Xeon).", "RPBE bands of a bulk crystal, in VASP (6 atoms): 93 s on 32 vCPUs (AMD EPYC).", "PBEsol relaxation of a film, in VASP, 2 runs (27 atoms): 237 to 3,972 s each on 32 vCPUs (AMD EPYC).", "r²SCAN relaxation of a film, in VASP (27 atoms): 942 s on 32 vCPUs (AMD EPYC).", "r²SCAN single point of a film, in VASP, 2 runs (27 atoms): 953 to 1,383 s each on 32 vCPUs (AMD EPYC).", "r²SCAN bands of a film, in VASP (27 atoms): 6,812 s on 32 vCPUs (AMD EPYC).", "r²SCAN single point of a bulk crystal, in VASP, 2 runs (1 to 6 atoms): 20 to 245 s each on 16 vCPUs (AMD EPYC, Intel Xeon).", "PBEsol bands of a film, in VASP (27 atoms): 3,729 s on 32 vCPUs (AMD EPYC).", "PBEsol single point of a bulk crystal, in VASP, 2 runs (1 to 6 atoms): 5 to 55 s each on 16 vCPUs (AMD EPYC, Intel Xeon).", "RPBE bands of a film, in VASP (27 atoms): 5,030 s on 32 vCPUs (Intel Xeon).", "RPBE single point of a bulk crystal, in VASP, 2 runs (1 to 6 atoms): 37 to 92 s each on 16 vCPUs (AMD EPYC)."]}